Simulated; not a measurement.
{"film": "amorphous In–Ga–Zn oxide (In:Ga:Zn = 3:2:1)", "defect": "one H in an oxygen vacancy", "method": "Plane-wave PAW DFT in VASP 6.6.1, with the potentials In_d, Ga_d_GW, Zn, O and H, at 450 eV, in a periodic amorphous cell of about 72 metal atoms, made self-consistent at the one k-point (¼, ¼, ¼). Each run begins with a rough one in PBEsol, which in a charged cell gives a BRMIX warning, as it starts from neutral atoms. Every run is a single point at a structure that r²SCAN relaxed in our DFT code, in a cell that a learned potential had quenched. A defect's structure is a minimum from a search about one site. It needn't be the lowest there, nor its charge the stable one. The cell has one defect for about 100 O, and a uniform background cancels any charge. Its O are matched to the perfect film's by the least movement, which also names any vacant site, and a distance from the defect is from the nearest of that site and its H. r²SCAN and LAK are meta-GGAs, and HSE06 is a screened hybrid. A quadrupole coupling, as NMR sees it, is C_Q = eQV_zz/h, where V_zz is the largest principal value in size of the electric field gradient at the nucleus, with the atoms at rest and no spin. η is that tensor's asymmetry, from 0 to 1, and near 1 the sign of C_Q means little. Q is 2.85783 for ²H, −25.58 for ¹⁷O, 772 for ¹¹⁵In, 107 for ⁷¹Ga and 122 for ⁶⁷Zn, in mb (Pyykkö, Mol. Phys. 116, 1328, 2018), the last good to 8%. The cores are frozen, so their polarisation is left out. The atoms described are any H, any hydroxyl's O, the nearest metal to any H on metal and, where electrons are trapped, the nearby metal or pair of metals whose spheres gain most s electrons in r²SCAN. Beside an H, those must also match the metals that hold the electrons in our DFT code. If that leaves no O or no metal, the most changed one is added, which is that within 4 Å whose 1s level the defect moves most, up or down. In, Ga and Zn count as bonded to O within 2.65, 2.35 and 2.5 Å, and to H within 2.45, 2.2 and 2.25, and H to O within 1.3.", "film's_making": "The film is modelled by 8 cubic, periodic and stoichiometric cells of 174 atoms, with no surface and no hydrogen of their own. A learned potential cooled each from a melt, at 10 K/ps from 1,900 to 700 K, at no pressure. r²SCAN relaxed the cells to zero pressure, though a cube keeps a shear stress of about 1 GPa, and aged them: it put a vacancy (neutral, and +2) or a proton at each O, or a hydride beside each metal atom, relaxed, undid that and relaxed again, and kept any form that was over 0.04 eV lower with no O–O or metal–metal bond. A wider search can still find lower ones. A sputtered or ALD film isn't made so, and its structure may differ.", "known_errors": "Against PySCF's r²SCAN with all electrons in 11 small molecules, the gradients at In, Ga and Zn were on average 10 to 12% too small with the usual potentials, and 2 to 4% with semicore ones, which free the next s and p shells. With either they were about 4% too small at O, and 3% too large at H. In four cells of amorphous InGaZnO₄, semicore potentials raised In's by 10%, Ga's by 9% and Zn's by 4%. No value here is corrected for that. In five defects' cells with the usual potentials, a cutoff of 600 eV or four k-points moved an element's in r²SCAN by under 1% on average. No larger cell was tried, and no second code has repeated a film.", "lab_check": "Against seven measured couplings of Zn, Ga and O in crystalline oxides and hydroxides, r²SCAN's median miss was 20%, which misses our bar of 15%, LAK's 20% and HSE06's 18%. r²SCAN's were 20 to 26% too small at three Ga, 43% at the one Zn, and up to 17% too large at three O. With semicore potentials, which we tried afterwards, its median miss was 18%. We found none at In or H, or in a film.", "series": "Quadrupole couplings: single H atoms in oxygen vacancies in amorphous In–Ga–Zn oxide (In:Ga:Zn = 3:2:1)", "cell": {"name": "cell 1, site 157", "atoms_with_no_defect": "In36 Ga24 Zn12 O102", "side_Å": 13.07, "film's_density_g/cm³": 6.15}, "charge": "−1", "hydrogen_is": "H on metal", "metals_about_the_vacant_site_in_the_perfect_film": "In2GaZn", "atoms_within_4_Å_of_the_defect_or_described_below,_by_their_numbers_in_this_cell,_xyz_in_Å": "the vacant site: -0.37 1.08 0.41; H 173: 0.00 0.00 0.00; In 17: -0.46 -1.30 1.15; Ga 48: -2.11 2.20 0.71; In 7: 0.38 2.87 1.21; Zn 70: 0.72 1.48 -1.70; O 118: 0.84 -0.28 -2.54; O 133: 1.86 2.55 -0.45; O 110: 1.42 -1.13 2.20; O 79: -1.14 -2.18 -1.60; O 85: -2.08 0.37 -2.12; O 77: -2.56 -1.31 0.93; Ga 47: -0.88 -0.86 -2.84; O 151: 1.07 2.12 2.98; O 73: -2.56 1.77 2.54; O 99: -0.97 -0.59 3.13; O 137: -3.63 1.18 0.30; O 153: -2.58 3.31 -0.78; O 127: -0.58 2.63 -2.60; In 19: -3.32 -0.62 -0.85; In 12: 0.95 0.23 3.80; O 121: 3.81 0.13 -0.17; In 23: 3.37 -1.53 -1.42; O 88: -0.90 -3.31 1.99; Zn 68: -1.05 4.34 -1.80", "about_this_form": ["A wider search in r²SCAN has since found a lower form at this site and charge.", "Its H is bonded as at charge +1, and metals nearby trap the two further electrons. Except in Ga-rich films with no In, such forms nearly always lie over their site's form at +1 in HSE06, even with the Fermi level at the conduction edge.", "The film doesn't go back once this defect is undone, so its changes include a lasting rearrangement."], "nuclei": [{"nucleus": "²H of atom 173", "is": "an H on metal", "neighbours_(and_how_many_O_each_metal_has)": "In at 1.79 Å (4 O); nearest O at 2.69 and 2.86 Å", "C_Q_MHz": {"r²SCAN": 0.053, "LAK": 0.056, "HSE06": 0.055}, "η": {"r²SCAN": 0.03, "LAK": 0.03, "HSE06": 0.02}}, {"nucleus": "¹⁷O of atom 110", "is": "the most changed O within 4 Å", "neighbours_(and_how_many_O_each_metal_has)": "Ga at 1.81 Å (4 O), In at 2.15 Å (6 O), In at 2.16 Å (4 O)", "from_the_defect_Å": 2.86, "in_the_perfect_film": "Ga at 1.85 Å (4 O), In at 2.08 Å (5 O), In at 2.25 Å (6 O)", "moved_from_there_Å": 0.3, "in_the_perfect_film_in_r²SCAN": {"C_Q_MHz": 5.11, "η": 0.32}, "C_Q_MHz": {"r²SCAN": 4.97, "LAK": 4.59, "HSE06": 5.21}, "η": {"r²SCAN": 0.33, "LAK": 0.34, "HSE06": 0.33}}, {"nucleus": "¹¹⁵In of atom 17", "is": "the nearest metal to an H on metal", "neighbours": "O at 2.12, 2.16, 2.16 and 2.22 Å; H at 1.79 Å; nearest metal In at 3.23 Å", "from_the_defect_Å": 1.79, "in_the_perfect_film": "O at 2.03, 2.08, 2.12, 2.33 and 2.36 Å; nearest metal In at 3.28 Å", "moved_from_there_Å": 0.17, "in_the_perfect_film_in_r²SCAN": {"C_Q_MHz": -384, "η": 0.17}, "C_Q_MHz": {"r²SCAN": 375, "LAK": 367, "HSE06": 394}, "η": {"r²SCAN": 0.52, "LAK": 0.53, "HSE06": 0.52}}, {"nucleus": "¹¹⁵In of atom 7", "is": "a metal with a share of the trapped electrons", "neighbours": "O at 2.05, 2.10 and 2.24 Å; nearest metal Ga at 2.62 Å", "from_the_defect_Å": 2.09, "in_the_perfect_film": "O at 2.00, 2.06, 2.09, 2.12 and 2.58 Å; nearest metal In at 3.15 Å", "moved_from_there_Å": 1.2, "s_electrons_gained_in_r²SCAN": 0.14, "in_the_perfect_film_in_r²SCAN": {"C_Q_MHz": -340, "η": 0.23}, "C_Q_MHz": {"r²SCAN": -422, "LAK": -429, "HSE06": -449}, "η": {"r²SCAN": 0.71, "LAK": 0.68, "HSE06": 0.7}}, {"nucleus": "⁷¹Ga of atom 48", "is": "a metal with a share of the trapped electrons", "neighbours": "O at 1.88, 1.92 and 1.94 Å; nearest metal In at 2.62 Å", "from_the_defect_Å": 2.08, "in_the_perfect_film": "O at 1.84, 1.85, 1.88 and 1.89 Å; nearest metal Ga at 3.03 Å", "moved_from_there_Å": 0.3, "s_electrons_gained_in_r²SCAN": 0.09, "in_the_perfect_film_in_r²SCAN": {"C_Q_MHz": 19.6, "η": 0.34}, "C_Q_MHz": {"r²SCAN": 46.0, "LAK": 46.6, "HSE06": 47.0}, "η": {"r²SCAN": 0.3, "LAK": 0.33, "HSE06": 0.3}}], "other_atoms_within_4_Å": {"columns": "the atom (and its neighbours), its distance from the defect in Å, C_Q in MHz in the perfect film in r²SCAN, the same here in r²SCAN, LAK and HSE06, and η here in r²SCAN", "rows": ["Zn 70 (4 O) 2.36 19.5 18.3 18.6 18.5 0.69", "O 118 (Ga2Zn) 2.69 3.70 3.22 2.99 3.35 0.42", "O 133 (InGa2Zn) 2.80 2.53 3.28 3.19 3.36 0.47", "O 79 (Ga2) 2.93 4.89 4.53 4.26 4.68 0.58", "O 85 (In2Ga) 3.00 4.58 5.02 4.67 5.26 0.28", "O 77 (In3) 3.03 5.10 3.83 3.49 4.06 0.54", "Ga 47 (4 O) 3.10 -15.9 -10.4 -10.4 -10.9 0.77", "O 151 (In3) 3.13 5.28 4.49 4.07 4.79 0.45", "O 73 (In2Ga2, was In2Ga) 3.14 5.20 3.38 3.14 3.54 0.70", "O 99 (In4) 3.25 -2.10 2.36 2.23 2.44 0.80", "O 137 (InGa2) 3.27 -4.00 4.10 3.82 4.31 0.78", "O 153 (In2GaZn, was InGaZn) 3.35 5.82 3.36 3.17 3.50 0.17", "O 127 (In2Zn2) 3.39 1.60 1.45 1.38 -1.51 0.96", "In 19 (5 O) 3.48 176 -221 -220 -232 0.89", "In 12 (6 O) 3.74 205 140 139 147 0.85", "O 121 (In2Ga) 3.81 5.67 5.54 5.11 5.82 0.42", "In 23 (5 O) 3.96 244 240 235 254 0.86", "O 88 (In4) 3.96 -1.82 -2.13 -1.98 -2.28 0.73", "Zn 68 (5 O, was 4 O) 3.99 33.0 -32.5 -32.9 -33.4 0.85"]}, "run_times": ["r²SCAN ground state, with core levels and field gradients, in VASP, 2 runs (174 atoms): 627 to 734 s each on 16 vCPUs (AMD EPYC, Intel Xeon).", "LAK ground state, with core levels and field gradients, in VASP (174 atoms): 599 s on 16 vCPUs (Intel Xeon).", "HSE06 ground state, with core levels and field gradients, in VASP (174 atoms): 2,354 s on 16 vCPUs (AMD EPYC)."]}